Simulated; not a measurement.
{"formula": "GdP5", "space_group": "P2_1/m", "property": "electric field gradients and quadrupole couplings", "method": {"name": "r²SCAN", "program": "dft", "known_error": "In our tests on 74 crystals, none a known magnet or with a U, 83 quadrupole couplings lay typically 10% from the measured ones, but small ones can be far off, and in four salts with nearly degenerate d orbitals Fe's Mössbauer splittings were mostly 1.6 to 3 times too large."}, "notes": ["The gradients are for atoms at rest. Vzz is the tensor's principal value of largest size. A coupling is the size of eQVzz/h, for the isotope's tabulated quadrupole moment Q (Stone, IAEA, INDC(NDS)-0833, 2021). A site's number counts its element's sites in the structure's order.", "Spin–orbit coupling is left out, which can move the gradients at and beside Gd. In our tests it moved some heavy elements' by next to nothing, and Bi's in Bi₂Se₃ by over half.", "The gradient at Gd is less sure than the known error says: in our tests on three metals, Gd's was 0.4 to 1.6 times the measured one.", "The gradients are those of the magnetic state, whose order, uneven filling of the orbitals or slight distortion can give a site a gradient or an asymmetry that the structure's symmetry forbids. Where it makes a site's atoms differ, the largest is given. An NQR line leaves out the hyperfine field of that order, which would split it.", "The remaining notes are on the crystal's structure and ground state.", "r²SCAN can choose the wrong magnetic order, or give one to a crystal that really has none."], "caution": "The crystal's structure or ground state is in some doubt; see the notes after the results.", "structure": {"cell": {"a": 4.987, "b": 9.468, "c": 5.395, "beta": 102.36}, "sites": [["Gd", "2e", 0.0059, 0.25, 0.3493], ["P", "2e", 0.2844, 0.25, 0.898], ["P", "4f", 0.2897, 0.5298, 0.4025], ["P", "4f", 0.3844, 0.5914, 0.0454]], "relaxed_in": "r²SCAN", "starting_structure": "a measured one from the Crystallography Open Database"}, "values": {"sites": {"Gd": {"Vzz_1e21_V_per_m2": 10.9, "asymmetry": 0.34, "Vzz_axis": "at 54° to its shortest bond (to P)", "isotope": "155Gd", "quadrupole_coupling_size_MHz": 334, "highest_NQR_line_MHz": 170}, "P1": {"Vzz_1e21_V_per_m2": -11.0, "asymmetry": 0.48}, "P2": {"Vzz_1e21_V_per_m2": -10.3, "asymmetry": 0.74}, "P3": {"Vzz_1e21_V_per_m2": -8.03, "asymmetry": 0.12}}}, "ground_state": {"method": "r²SCAN", "program": "dft", "energy_above_hull_meV_per_atom": 0, "magnetic_order": "antiferromagnetic"}, "notes_on_the_results": {"notes": ["The remaining notes are on the crystal's structure and ground state.", "In r²SCAN, a gap as narrow as this crystal's is often half the real one, or less."]}, "run_times": {"this_property": ["r²SCAN single point with electric field gradients (24 atoms, 84 k-points, spin-polarised): 36 s on 16 vCPUs (AMD EPYC)."]}}